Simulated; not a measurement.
{"formula": "RbCu3S2", "space_group": "C2/m", "property": "Seebeck coefficient against doping and temperature", "of": {"carriers": "electrons"}, "method": {"name": "Boltzmann equation at a constant relaxation time, on r²SCAN's bands with spin–orbit coupling", "program": "The DFT code and BoltzTraP2 26.3.1", "known_error": "In our tests on 18 doped crystals with gaps under 1 eV in r²SCAN, it missed 76 measured coefficients by 24 μV/K in the median, and nine in ten by under 100."}, "notes": ["BoltzTraP2 interpolated the bands from 410 k-points that symmetry leaves distinct, and misses further points near the edges by about 1 meV.", "Each mass is that of one parabolic band with as many electrons and the same conductivity or Seebeck coefficient. Those are of the electrons alone, and count the undoped crystal's own among them.", "The values without an axis are for grains of all orientations side by side. In so low a symmetry the axes are the conductivity's principal ones, which are found anew at each doping and temperature.", "While one sign of carrier conducts, the coefficient depends on how the relaxation time changes with energy, and not on its length. The second set of values has scattering in proportion to the density of states, which in doped crystals missed measurements by more, nearly always falling short, and sometimes had the wrong sign.", "Doping only moves the Fermi level in the static crystal's bands, which is crude at 10²¹ per cm³. Phonon drag and polarons are left out, and whether the crystal can be so doped or so heated isn't calculated.", "The remaining notes are on the crystal's structure and ground state.", "A real form can lie above another if it is made at high pressure or temperature. DFT can also misrank two forms, as r²SCAN puts rutile above anatase, and hcp Co above bcc.", "r²SCAN puts Cu's and Ag's filled d levels too high, so such a compound's gap is typically 0.6 to 1.1 eV too narrow, and can close."], "caution": "Some of these results are doubtful; see the notes after them.", "values": {"net_doping_per_cm3": [1e+18, 1e+19, 1e+20, 1e+21], "seebeck_coefficient_microvolt_per_K": {"300 K": [-334, -154, -46, null], "600 K": [-430, -239, -91, null], "900 K": [-357, -297, -137, null]}, "seebeck_coefficient_with_scattering_by_density_of_states_microvolt_per_K": {"300 K": [-279, -108, -18, null], "600 K": [-369, -180, -40, null], "900 K": [-388, -229, -65, null]}, "seebeck_coefficient_by_axis_microvolt_per_K": {"best conducting": {"300 K": [-338, -158, -49, null], "600 K": [-435, -244, -95, null], "900 K": [-463, -303, -138, null]}, "second": {"300 K": [-330, -150, -45, null], "600 K": [-429, -238, -90, null], "900 K": [-192, -297, -136, null]}, "third": {"300 K": [-334, -154, -43, null], "600 K": [-422, -233, -87, null], "900 K": [-426, -288, -137, null]}}, "conductivity_over_relaxation_time_1e18_per_ohm_m_s": {"300 K": [0.091, 0.87, 7.0, null], "600 K": [0.082, 0.8, 6.7, null], "900 K": [0.11, 0.73, 6.2, null]}, "conductivity_over_relaxation_time_by_axis_1e18_per_ohm_m_s": {"best conducting": {"300 K": [0.099, 0.97, 8.3, null], "600 K": [0.092, 0.91, 8.0, null], "900 K": [0.12, 0.84, 7.4, null]}, "second": {"300 K": [0.088, 0.83, 6.5, null], "600 K": [0.077, 0.75, 6.2, null], "900 K": [0.12, 0.68, 5.8, null]}, "third": {"300 K": [0.086, 0.83, 6.1, null], "600 K": [0.076, 0.73, 5.8, null], "900 K": [0.1, 0.65, 5.4, null]}}, "undoped_seebeck_coefficient_microvolt_per_K": {"600 K": -307, "900 K": -215}, "undoped_seebeck_coefficient_with_scattering_by_density_of_states_microvolt_per_K": {"600 K": -642, "900 K": -428}, "undoped_seebeck_coefficient_by_axis_microvolt_per_K": {"best conducting": {"600 K": 111, "900 K": 87}, "second": {"600 K": -695, "900 K": -502}, "third": {"600 K": -629, "900 K": -397}}, "undoped_conductivity_over_relaxation_time_1e18_per_ohm_m_s": {"600 K": 0.0035, "900 K": 0.074}, "undoped_conductivity_over_relaxation_time_by_axis_1e18_per_ohm_m_s": {"best conducting": {"600 K": 0.0049, "900 K": 0.098}, "second": {"600 K": 0.0031, "900 K": 0.066}, "third": {"600 K": 0.0026, "900 K": 0.058}}, "undoped_carriers_of_each_sign_per_cm3": {"600 K": 3.2e+16, "900 K": 7.7e+17}, "fermi_level_above_the_conduction_band_bottom_eV": {"300 K": [-0.03, 0.04, 0.23, null], "600 K": [-0.13, 0.0, 0.21, null], "900 K": [-0.22, -0.06, 0.18, null]}, "conductivity_mass_in_electron_masses": {"300 K": [0.31, 0.32, 0.4, null], "600 K": [0.34, 0.35, 0.42, null], "900 K": [0.38, 0.39, 0.45, null]}, "seebeck_mass_in_electron_masses": {"300 K": [0.29, 0.29, 0.33, null], "600 K": [0.31, 0.31, 0.35, null], "900 K": [0.33, 0.34, 0.39, null]}, "highest_power_factor_over_relaxation_time_1e10_W_per_m_K2_s": {"300 K": 2.1, "600 K": 9.2, "900 K": 21}, "doping_at_that_power_factor_per_cm3": {"300 K": 1e+19, "600 K": 5e+20, "900 K": 7e+20}, "seebeck_coefficient_at_that_power_factor_microvolt_per_K": {"300 K": -134, "600 K": -62, "900 K": -89}, "with_a_coefficient_of_at_least_100_microvolt_per_K": {"highest_power_factor_over_relaxation_time_1e10_W_per_m_K2_s": {"600 K": 5.8, "900 K": 14}, "doping_at_that_power_factor_per_cm3": {"600 K": 4e+19, "900 K": 3e+20}, "seebeck_coefficient_at_that_power_factor_microvolt_per_K": {"600 K": -133, "900 K": -100}}, "gap_of_these_bands_eV": 0.79}, "structure": {"cell": {"a": 14.586, "b": 3.889, "c": 8.481, "beta": 111.84}, "sites": [["Rb", "4i", 0.1352, 0, 0.0428], ["Cu", "4i", 0.0645, 0, 0.4123], ["Cu", "4i", 0.3098, 0, 0.576], ["Cu", "4i", 0.4077, 0, 0.367], ["S", "4i", 0.1903, 0, 0.6791], ["S", "4i", 0.4749, 0, 0.75]], "relaxed_in": "r²SCAN", "starting_structure": "a calculated one from the Materials Project"}, "ground_state": {"method": "r²SCAN", "program": "dft", "energy_above_hull_meV_per_atom": 39, "magnetic_order": "none"}, "notes_on_the_results": {"notes": ["The undoped crystal's own electrons and holes change the coefficient by 10 μV/K or more up to 10¹⁸ per cm³ at 900 K, and the second set's often at heavier doping and lower temperature too. Those values hang on the gap, and on giving electrons and holes the same relaxation time. r²SCAN usually makes a gap too narrow. HSE06 gives these bands a gap of 1.54 eV.", "The bands have a gap of 0.79 eV, against a gap of 0.79 eV without spin–orbit coupling.", "Within 0.3 eV of their bottom, the conduction bands have minima at Γ (one valley).", "The undoped values hang on the gap, and the coefficient above all on the assumption that electrons and holes have the same relaxation time. At 600 K they hold only for a perfect crystal, since a real one's defects can outnumber so few carriers. At 300 K the gap is too wide for the sums to give them.", "A null Seebeck coefficient at one doping is where the Fermi level would lie over 0.5 eV beyond the gap, which wasn't calculated.", "The highest power factor is sought among the dopings of 10¹⁷ to 10²¹ per cm³ that give the coefficient the carriers' own sign, and leave the Fermi level within 0.5 eV of the gap. At 600 and 900 K it is still rising at one of those limits. At 600 and 900 K its coefficient is under 100 μV/K in size, so the carriers' own conduction of heat would leave a poor thermoelectric.", "The remaining notes are on the crystal's structure and ground state.", "The crystal lies 39 meV per atom above another structure of this formula, one built by analogy with a form of CsCu₃S₂, in space group P-3m1."]}, "run_times": {"this_property": ["r²SCAN+SOC single point with band energies, 4 runs (12 atoms, 96 k-points): from 26 s (bands at 58 k-points) to 55 s (bands at 127 k-points) on 16 vCPUs (AMD EPYC), summing to 2.7 min.", "BoltzTraP2, band interpolation and Boltzmann transport (12 atoms, 9 bands, 410 irreducible k-points): 5 s on 4 vCPUs (Intel Xeon).", "BoltzTraP2, band interpolation and search for valleys (12 atoms, 9 bands, 410 irreducible k-points): 3 s on 4 vCPUs (Intel Xeon).", "Together these used 44 vCPU-minutes."]}}